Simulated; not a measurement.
{"formula": "Au3SnP7", "space_group": "P2_1/m", "property": "point defect", "of": {"defect": "interstitial H"}, "method": {"name": "DD-RSH-CAM supercell at one k-point, with the atoms held where r²SCAN left them after a search in PBEsol, and corrected for its size", "program": "VASP 6.6.1, with our DFT code for the band gap and the permittivities, and pydefect 0.10.1 for the correction", "known_error": "Hydrogen's levels were 0.13 eV from measured ones on average in eight semiconductors."}, "notes": ["Charges from +1 to −1 were calculated, in a supercell of 66 atoms whose images lie 10.4 Å apart. There, at one mean-value k-point, away from Γ, VASP relaxed 13 defect structures with PBEsol, and then, with r²SCAN, the best at each charge that the defect held. A relaxation stops, often at its first step in the second functional, once it is predicted to gain under 4 meV more in the first or 8 meV in the second, and that gain is counted. One that runs out of steps may have up to 50 meV left. The size correction (after Kumagai and Oba) uses a static permittivity of 16.7 to 19.2 by axis, from our DFT code's perturbation theory with r²SCAN. That functional gives this crystal a direct gap of only 0.41 eV, so the permittivity is a rough one, from a coarse k-mesh that avoids the points of high symmetry.", "Only its likeliest places were calculated, so a lower one may have been missed. Only the nearest neighbours are listed, so longer bonds may be left out."], "caution": "Some of these results are doubtful; see the notes after them.", "values": {"host_band_gap_eV": 0.39, "stable_charges": [1, -1], "further_charges_may_be_stable": true, "transition_levels": [{"charges": "+1/-1", "above_valence_band_eV": 0.32, "below_conduction_band_eV": 0.07}]}, "structure": {"cell": {"a": 6.331, "b": 11.06, "c": 6.449, "beta": 108.72}, "sites": [["Au", "2e", 0.0715, 0.25, 0.3157], ["Au", "4f", 0.3146, 0.6, 0.6881], ["Sn", "2e", 0.69, 0.25, 0.9585], ["P", "2e", 0.2635, 0.25, 0.7146], ["P", "4f", 0.1653, 0.0788, 0.8337], ["P", "4f", 0.2004, 0.5882, 0.2908], ["P", "4f", 0.2812, 0.0917, 0.195]], "relaxed_in": "r²SCAN", "starting_structure": "a calculated one from the Materials Project"}, "ground_state": {"method": "r²SCAN", "program": "our DFT code", "energy_above_hull_meV_per_atom": 0, "magnetic_order": "none"}, "notes_on_the_results": {"notes": ["Those differ slightly, which adds to the error of any difference between the runs, and can by itself fail a check.", "VASP then ran DD-RSH-CAM on three of the defect's structures and on the perfect cell, with the atoms held. Those are the states that were stable in r²SCAN or might become so, and the hybrid hasn't tested any other charge. The valence-band top is the perfect cell's highest level, moved by r²SCAN's step from its k-point to the true top, and the gap of 0.4 eV is DD-RSH-CAM's by our DFT code. These values leave out spin–orbit coupling, which widens the ground state's gap by 0.02 eV. DD-RSH-CAM's share of exact exchange falls from 100% at short range to 5% at long range, which is the inverse of the crystal's electronic permittivity, and is half way between at 0.4 Å. Where a band edge is made of d levels whose shell isn't full, DD-RSH-CAM's gap can be far too wide: by 1 to 3 eV in the monoxides from MnO to NiO (Liu et al., 2020, J. Phys.: Condens. Matter 32, 015502). In our tests it is 0.7 eV too wide in TiO₂, whose shell is empty, and in LiCoO₂, whose cobalt has no moment, it is 6.5 eV where HSE06 gives 4.2.", "As the Fermi level rises through the gap, the defect's charge goes from +1 to −1. (+1/−1) lies 0.32 eV above the valence-band top and 0.07 eV below the conduction-band bottom. It takes more than one electron at once, but there the charge 0 lies 0.06 eV higher by a hydrogen-like estimate, so near that a negative U isn't shown.", "Counting from the valence-band top, the study from r²SCAN's energies, in HSE06's gap of 0.5 eV, has (+1/0) shallow, about 0.012 eV from the conduction-band bottom by a hydrogen-like model; (0/−1) at 0.47 eV. That puts (0/−1) 0.00 eV below HSE06's conduction-band bottom.", "At a charge of +1, it has 2 Au at 1.69 to 1.74 Å. At a charge of −1, it has 1 P at 1.43 Å.", "A charge of 0 came out stable in r²SCAN, and here its energy is only an estimate, so the level that skips it may be false.", "The level (+1/−1) lies so near the conduction-band bottom that the charge −1 may not be stable.", "The remaining notes are on the crystal's structure and ground state.", "In r²SCAN, a gap as narrow as this crystal's is often half the real one, or less."]}, "run_times": {"this_property": ["Our DFT code, r²SCAN DFPT permittivity and Born charges with their ground state (22 atoms, 108 k-points, further k-points of its own for the field's response): 4.4 min on 16 vCPUs (AMD EPYC).", "Our DFT code, RPA@r²SCAN dielectric matrix at one q-point with its ground state (22 atoms, 3 k-points, 1,784 empty bands, 150 eV screening cutoff): 61 s on 16 vCPUs (AMD EPYC).", "Our DFT code, DD-RSH-CAM single point (22 atoms, 40 k-points): 2.5 min on 32 vCPUs (AMD EPYC).", "Our DFT code, DD-RSH-CAM's screened stand-in single point with band energies, 3 runs (22 atoms, 40 k-points): from 2.8 min (bands at 9 k-points) to 3.2 min (bands at 4 k-points) on 32 vCPUs (AMD EPYC), summing to 9.1 min.", "Our DFT code, r²SCAN single point (22 atoms, 24 k-points): 18 s on 4 vCPUs (AMD EPYC).", "Our DFT code, HSE06 single point with band energies, 3 runs (22 atoms, 40 k-points): from 3.0 min (bands at 4 k-points) to 4.3 min (bands at 10 k-points) on 32 vCPUs (AMD EPYC), summing to 12 min.", "Our DFT code, r²SCAN single point with band energies (22 atoms, 48 k-points, bands at 4 k-points): 10 s on 16 vCPUs (AMD EPYC).", "Our DFT code, r²SCAN DFPT permittivity and Born charges with their ground state (22 atoms, 18 k-points): 3.5 min on 16 vCPUs (AMD EPYC).", "Our DFT code, r²SCAN DFPT Γ-point phonons with their ground state (22 atoms, 18 k-points): 26 min on 16 vCPUs (AMD EPYC).", "pydefect, finite-size charge corrections, 15 runs: 2 to 3 s each on 4 vCPUs, summing to 31 s.", "Its runs, timed or not, include those on the perfect crystal, and the semilocal search for the defect's structures."]}}